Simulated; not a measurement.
{"formula": "Ag4AuSb", "space_group": "Pm", "property": "relaxed structure and formation energy", "method": {"name": "r²SCAN", "program": "dft", "known_error": "On alloys and other crystals with few anions or none in our tests, it missed measured formation enthalpies by 0.05 eV per atom and volumes by 1.5% on average. Its competing phases and elements may have used any of our builds. Put on one zero, their energies agreed within 0.13 meV per atom in nine of ten, but about one magnetic run in fifty ended in another state."}, "notes": ["A learned potential took the relaxation's first steps, and DFT finished it. No distortion of lower symmetry was looked for, except any that an order of spins or orbitals brings, so the crystal may be unstable against one.", "The values with spin–orbit coupling rest on a further run, with no atom moved. All the others leave it out.", "The hull is built from a list of measured and predicted phases of these elements, in the same method. Most of those were relaxed by a learned potential and then loosely by DFT, which in a few left the potential's cell as it was.", "In our tests the cohesive energies of 22 transition metals missed by 0.4 eV per atom on average, and a compound carries its elements' errors in proportion.", "The states at the Fermi level are averaged over about 0.1 eV.", "A label such as Ag1 counts that element's sites, in the structure's order.", "The crystal's structure is within 0.1 Å of space group Amm2.", "The formation energy is relative to fcc Ag, fcc Au and rhombohedral Sb.", "Our list of phases has no other structure of this formula, so none was compared."], "values": {"formation_energy_eV_per_atom": 0.049, "energy_above_hull_meV_per_atom": 89, "cohesive_energy_eV_per_atom": 2.86, "band_gap_eV": 0.0, "states_at_fermi_level_per_eV_per_atom": 0.26, "unenhanced_sommerfeld_coefficient_mJ_per_K2_per_mol_of_atoms": 0.62, "density_g_per_cm3": 10.94, "volume_Å3_per_atom": 18.98, "magnetic_order": "none", "formation_energy_with_spin_orbit_eV_per_atom": 0.052, "band_gap_with_spin_orbit_eV": 0.0, "states_at_fermi_level_with_spin_orbit_per_eV_per_atom": 0.27, "dimensions_of_bonding": 3, "is_polar": true, "nearest_neighbours_Å": {"Ag–Ag": 2.87, "Ag–Au": 2.9, "Ag–Sb": 2.98}, "neighbours": {"Ag1": "2 Au at 2.92 Å, 6 Ag at 2.93 to 3.31 Å and 4 Sb (2 at 3.02 and 2 at 3.05 Å) [anticuboctahedron]", "Ag2": "2 Au at 2.91 and 2.92 Å, 8 Ag at 2.94 to 3.31 Å and 2 Sb at 2.98 Å [anticuboctahedron]", "Ag3": "6 Ag at 2.87 to 3.04 Å, 4 Au at 2.93 Å and 2 Sb at 3.18 and 3.22 Å [anticuboctahedron]", "Ag4": "8 Ag at 2.87 to 3.04 Å, 2 Au at 2.90 Å and 2 Sb at 3.03 and 3.05 Å [anticuboctahedron]", "Au": "10 Ag at 2.90 to 2.93 Å and 2 Au at 3.04 Å [anticuboctahedron]", "Sb": "10 Ag at 2.98 to 3.22 Å and 2 Sb at 3.04 Å [anticuboctahedron]"}, "lowest_mixture_of_other_formulas": [{"formula": "Ag3Au", "space_group": "Pm-3m", "share_of_atoms": 0.533, "formation_energy_eV_per_atom": -0.059, "structure_is_from": "the Materials Project"}, {"formula": "Ag8Au", "space_group": "I4/mmm", "share_of_atoms": 0.3, "formation_energy_eV_per_atom": -0.03, "structure_is_from": "Alexandria"}, {"formula": "Sb", "share_of_atoms": 0.167}], "energy_above_that_mixture_meV_per_atom": 89}, "structure": {"cell": {"a": 3.036, "b": 4.755, "c": 8.022, "beta": 100.43}, "sites": [["Ag", "1a", 0, 0, 0], ["Ag", "1a", 0.3056, 0, 0.6314], ["Ag", "1b", 0.1064, 0.5, 0.2161], ["Ag", "1b", 0.756, 0.5, 0.5257], ["Au", "1a", 0.6531, 0, 0.3162], ["Sb", "1b", 0.4218, 0.5, 0.8589]], "relaxed_in": "r²SCAN", "before_relaxation": {"source": "a calculated one from the Alexandria database", "space_group": "Pm", "cell": {"a": 2.987, "b": 4.819, "c": 8.226, "beta": 99.78}, "sites": [["Ag", "1a", 0, 0, 0], ["Ag", "1a", 0.3002, 0, 0.6343], ["Ag", "1b", 0.1055, 0.5, 0.2128], ["Ag", "1b", 0.7496, 0.5, 0.5232], ["Au", "1a", 0.6523, 0, 0.3169], ["Sb", "1b", 0.4246, 0.5, 0.8565]]}}, "notes_on_the_results": {"notes": ["No lower state came from starting with parallel or opposed spins."]}, "run_times": {"relaxation_and_ground_state": ["The learned potential PET-MAD, first guess at the structure, which DFT may not use (6 atoms): 12 s on 4 vCPUs (AMD EPYC).", "r²SCAN single point, 5 runs (6 atoms): from 13 s (288 k-points, light settings) to 27 s (288 k-points, spin-polarised, light settings) on 4 vCPUs (AMD EPYC), summing to 1.8 min.", "r²SCAN single point, 4 runs (12 atoms, 144 k-points, spin-polarised, light settings): 15 to 20 s each on 16 vCPUs (AMD EPYC), summing to 68 s.", "r²SCAN relaxation, 2 runs (6 atoms): 19 s (320 k-points, 7 steps) and 34 s (780 k-points, 9 steps) on 16 vCPUs (AMD EPYC).", "r²SCAN single point with band energies (6 atoms, 400 k-points, bands at 576 k-points): 16 s on 16 vCPUs (AMD EPYC).", "r²SCAN single point with density of states (6 atoms, 180 k-points, 1,440-point k-mesh for the density of states): 13 s on 16 vCPUs (AMD EPYC).", "r²SCAN+SOC single point with density of states (6 atoms, 180 k-points, 1,440-point k-mesh for the density of states): 43 s on 16 vCPUs (AMD EPYC).", "Together these used 59 vCPU-minutes."]}}